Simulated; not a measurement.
{"formula": "Gd2Zn6Ge3", "space_group": "P-62m", "property": "relaxed structure and formation energy", "method": {"name": "r²SCAN", "program": "dft", "known_error": "On alloys and other crystals with few anions or none in our tests, it missed measured formation enthalpies by 0.05 eV per atom and volumes by 1.5% on average. Its competing phases and elements may have used one too. Put on one zero, their energies agreed within 0.13 meV per atom in nine of ten, but about one magnetic run in fifty ended in another state."}, "notes": ["A learned potential took the relaxation's first steps, and DFT finished it. No distortion of lower symmetry was looked for, except any that an order of spins or orbitals brings, so the crystal may be unstable against one.", "The hull is built from a list of measured and predicted phases of these elements, in the same method. Most of those were relaxed by a learned potential and then loosely by DFT, which in a few left the potential's cell as it was.", "The states at the Fermi level are averaged over about 0.1 eV.", "A label such as Zn1 counts that element's sites, in the structure's order.", "The formation energy is relative to ferromagnetic hcp Gd, hcp Zn and diamond Ge.", "Our list of phases has no other structure of this formula, so none was compared.", "r²SCAN can choose the wrong magnetic order in a metal."], "values": {"formation_energy_eV_per_atom": -0.438, "energy_above_hull_meV_per_atom": 0, "cohesive_energy_eV_per_atom": 3.03, "band_gap_eV": 0.0, "states_at_fermi_level_per_eV_per_atom": 0.14, "unenhanced_sommerfeld_coefficient_mJ_per_K2_per_mol_of_atoms": 0.33, "density_g_per_cm3": 7.76, "volume_Å3_per_atom": 17.98, "magnetic_order": "antiferromagnetic", "kind_of_order_is_decided_in_this_method": true, "net_moment_μB_per_formula_unit": 0.0, "dimensions_of_bonding": 3, "is_polar": false, "nearest_neighbours_Å": {"Zn–Ge": 2.48, "Zn–Zn": 2.48, "Gd–Ge": 3.09}, "neighbours": {"Gd": "6 Ge at 3.09 Å and 9 Zn (3 at 3.20 and 6 at 3.37 Å)", "Zn1": "6 Zn (2 at 2.48 and 4 at 2.77 Å), 2 Ge at 2.49 Å and 2 Gd at 3.20 Å", "Zn2": "3 Ge (1 at 2.48 and 2 at 2.62 Å), 4 Zn at 2.77 Å and 4 Gd at 3.37 Å", "Ge": "5 Zn (1 at 2.48, 2 at 2.49 and 2 at 2.62 Å) and 4 Gd at 3.09 Å"}, "lowest_mixture_of_other_formulas": [{"formula": "Gd4Zn5Ge6", "space_group": "Cmc2_1", "share_of_atoms": 0.559, "formation_energy_eV_per_atom": -0.619}, {"formula": "GdZn11", "space_group": "I4_1/amd", "share_of_atoms": 0.392, "formation_energy_eV_per_atom": -0.232, "structure_is_by_analogy": true}, {"formula": "Ge", "share_of_atoms": 0.049}], "energy_above_that_mixture_meV_per_atom": -1}, "measured": ["Measured at an unlisted temperature: a = 7.594 Å and c = 4.029 Å (Grytsiv et al., Journal of Physics: Condensed Matter 15, 3053, 2003; COD 1533566). The relaxed volume is 1.7% smaller. In the measured cell, the relaxed fractional coordinates put every atom within 0.02 Å of its measured place.", "Measured: volume 18.29 Å³/atom (diffraction)."], "structure": {"cell": {"a": 7.545, "c": 4.013}, "sites": [["Gd", "2c", "1/3", "2/3", 0], ["Zn", "3f", 0.1898, 0, 0], ["Zn", "3g", 0.7134, 0, 0.5], ["Ge", "3g", 0.3853, 0, 0.5]], "relaxed_in": "r²SCAN", "before_relaxation": {"source": "a measured one from the Crystallography Open Database", "space_group": "P-62m", "cell": {"a": 7.594, "c": 4.029}, "sites": [["Gd", "2c", "1/3", "2/3", 0], ["Zn", "3f", 0.1916, 0, 0], ["Zn", "3g", 0.7128, 0, 0.5], ["Ge", "3g", 0.3872, 0, 0.5]]}}, "notes_on_the_results": {"notes": ["The relaxed crystal is itself among the listed phases, one from the Materials Project, and the Materials Project or the COD lists a sample in its space group.", "Its electrons could fill whole bands, but these overlap the next by at least 1.02 eV."]}, "run_times": {"relaxation_and_ground_state": ["r²SCAN single point, 4 runs (11 atoms, spin-polarised): from 20 s (54 k-points) to 54 s (360 k-points, light settings) on 4 vCPUs (AMD EPYC), summing to 3.0 min.", "r²SCAN single point, 8 runs (spin-polarised): from 22 s (22 atoms, 135 k-points, light settings) to 48 s (22 atoms, 180 k-points, light settings) on 16 vCPUs (AMD EPYC), summing to 4.8 min.", "r²SCAN relaxation (11 atoms, 225 k-points, spin-polarised, 6 steps): 22 s on 16 vCPUs (AMD EPYC).", "r²SCAN single point with band energies (22 atoms, 294 k-points, bands at 72 k-points, spin-polarised): 81 s on 16 vCPUs (AMD EPYC).", "Together these used 1.9 vCPU-hours."]}}